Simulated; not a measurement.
{"formula": "BaSr2AsN", "space_group": "P4/mmm", "property": "relaxed structure and formation energy", "method": {"name": "r²SCAN+rVV10", "program": "dft", "known_error": "On compounds with a large volume per atom in our tests, it missed measured formation enthalpies by 0.06 eV per atom and volumes by 1.7% on average. Its competing phases and elements may have used one too. Put on one zero, their energies agreed within 0.13 meV per atom in nine of ten, but about one magnetic run in fifty ended in another state."}, "notes": ["A learned potential took the relaxation's first steps, and DFT finished it. No distortion of lower symmetry was looked for, except any that an order of spins or orbitals brings, so the crystal may be unstable against one.", "The hull is built from a list of measured and predicted phases of these elements, in the same method. Most of those were relaxed by a learned potential and then loosely by DFT, which in a few left the potential's cell as it was.", "The formation energy is relative to bcc Ba, fcc Sr (ferromagnetic in r²SCAN+rVV10, unlike the real metal; the moments lower that metal by about 8 meV per Sr atom), grey As and N₂ molecules.", "Our list of phases has no other structure of this formula, so none was compared."], "caution": "Some of these results are doubtful; see the notes after them.", "structure": {"cell": {"a": 5.103, "c": 5.347}, "sites": [["Ba", "1a", 0, 0, 0], ["Sr", "2e", 0, 0.5, 0.5], ["As", "1c", 0.5, 0.5, 0], ["N", "1b", 0, 0, 0.5]], "relaxed_in": "r²SCAN+rVV10", "before_relaxation": {"source": "a calculated one from the Alexandria database", "space_group": "P4/mmm", "cell": {"a": 5.154, "c": 5.464}, "sites": [["Ba", "1a", 0, 0, 0], ["Sr", "2e", 0, 0.5, 0.5], ["As", "1c", 0.5, 0.5, 0], ["N", "1b", 0, 0, 0.5]]}}, "values": {"formation_energy_eV_per_atom": -1.044, "energy_above_hull_meV_per_atom": 70, "cohesive_energy_eV_per_atom": 3.84, "band_gap_eV": 0.0, "states_at_fermi_level_per_eV_per_atom": 0.01, "unenhanced_sommerfeld_coefficient_mJ_per_K2_per_mol_of_atoms": 0.02, "density_g_per_cm3": 4.79, "volume_Å3_per_atom": 27.85, "magnetic_order": "none", "dimensions_of_bonding": 3, "is_polar": false, "nearest_neighbours_Å": {"Sr–N": 2.55, "Ba–N": 2.67, "Ba–As": 3.61}, "neighbours": {"Ba": "2 N at 2.67 Å (180° apart) and 4 As at 3.61 Å [BaN₂As₄ octahedron]", "Sr": "2 N at 2.55 Å (180° apart), 4 Sr at 3.61 Å, 4 Ba at 3.70 Å and 4 As at 3.70 Å [SrN₂As₄ octahedron, uneven bonds]", "As": "4 Ba at 3.61 Å and 8 Sr at 3.70 Å", "N": "4 Sr at 2.55 Å and 2 Ba at 2.67 Å"}, "lowest_mixture_of_other_formulas": [{"formula": "Sr3AsN", "space_group": "Pnma", "share_of_atoms": 0.667, "formation_energy_eV_per_atom": -1.138, "structure_is_by_analogy": true}, {"formula": "Ba3AsN", "space_group": "P6_3/mmc", "share_of_atoms": 0.333, "formation_energy_eV_per_atom": -1.068, "structure_is_by_analogy": true}], "energy_above_that_mixture_meV_per_atom": 70}, "notes_on_the_results": {"notes": ["The states at the Fermi level are averaged over about 0.1 eV. The mesh of k-points doesn't resolve so few, so they and the Sommerfeld coefficient are only rough.", "Through its 4 As and 2 N, Ba shares faces with 8 Sr, edges with 4 Ba, and corners with 6 Ba (Ba–N/As–Ba 180°) and 16 Sr. Through its 4 As and 2 N, Sr shares faces with 4 Ba and 4 Sr, edges with 4 Sr, and corners with 8 Ba and 14 Sr (Sr–N/As–Sr 122 to 180°).", "No moments survive from a start with parallel spins.", "Any gap is under 0.05 eV, as the valence and conduction bands touch or nearly do. They are at most 0.04 eV apart.", "Its bands, in r²SCAN+rVV10, touch or overlap only slightly, and that functional can close a real gap."]}, "run_times": {"relaxation_and_ground_state": ["The learned potential PET-MAD, first guess at the structure, which DFT may not use (5 atoms): 15 s on 4 vCPUs (AMD EPYC).", "r²SCAN+rVV10 single point, 4 runs (5 atoms): from 9 s (250 k-points, light settings) to 20 s (588 k-points) on 4 vCPUs (AMD EPYC), summing to 52 s.", "r²SCAN+rVV10 relaxation (5 atoms, 250 k-points, 4 steps): 17 s on 4 vCPUs (AMD EPYC).", "r²SCAN+rVV10 single point with band energies, 2 runs (5 atoms, 320 k-points): 10 s (bands at 3 k-points) and 13 s (bands at 165 k-points) on 4 vCPUs (AMD EPYC).", "r²SCAN+rVV10 single point with band energies (5 atoms, 320 k-points, bands at 475 k-points): 9 s on 16 vCPUs (AMD EPYC).", "Together these used 9.5 vCPU-minutes."]}}